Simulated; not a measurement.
{"formula": "Lu2Ge2O7", "space_group": "P-1", "property": "point defect", "of": {"defect": "Cl on O's site", "site": ["O", "2i", 0.3921, 0.1442, 0.2453]}, "method": {"name": "r²SCAN supercell at one k-point, searched from several starting structures in PBEsol, corrected for its size, and set against HSE06's band edges", "program": "VASP 6.6.1, with our DFT code for the band edges and the permittivity, and pydefect 0.10.1 for the correction"}, "notes": ["Only the nearest neighbours are listed, so longer bonds may be left out.", "The remaining notes are on the crystal's structure and ground state.", "The gap in r²SCAN is typically 20 to 30% too narrow, by our tests."], "caution": "Some of these results are doubtful; see the notes after them.", "structure": {"cell": {"a": 6.583, "b": 6.795, "c": 6.824, "alpha": 83.87, "beta": 63.16, "gamma": 82.19}, "sites": [["Lu", "2i", 0.2313, 0.4462, 0.2434], ["Lu", "2i", 0.2447, 0.8444, 0.8366], ["Ge", "2i", 0.2302, 0.9387, 0.3514], ["Ge", "2i", 0.298, 0.3336, 0.7299], ["O", "2i", 0.0385, 0.9008, 0.6403], ["O", "2i", 0.1369, 0.1613, 0.9271], ["O", "2i", 0.1435, 0.4632, 0.5959], ["O", "2i", 0.2555, 0.7657, 0.1692], ["O", "2i", 0.3516, 0.5114, 0.87], ["O", "2i", 0.3921, 0.1442, 0.2453], ["O", "2i", 0.4481, 0.7937, 0.4518]], "relaxed_in": "r²SCAN", "starting_structure": "a calculated one from the Open Quantum Materials Database"}, "values": {"stable_charges": null, "transition_levels": null, "formation_energy_with_fermi_level_at_valence_band_top_eV": null, "formation_energy_with_fermi_level_in_mid_gap_eV": null}, "ground_state": {"method": "r²SCAN", "program": "our DFT code", "energy_above_hull_meV_per_atom": 46, "magnetic_order": "none"}, "notes_on_the_results": {"notes": ["Charges from +1 to −3 were calculated, in a supercell of 88 atoms whose images lie 9.9 Å apart. There, at one mean-value k-point, away from Γ, VASP relaxed 23 defect structures with PBEsol, and then, with r²SCAN, the best at each charge that the defect held. A relaxation stops, often at its first step in the second functional, once it is predicted to gain under 4 meV more in the first or 8 meV in the second, and that gain is counted. One that runs out of steps may have up to 50 meV left. The size correction (after Kumagai and Oba) uses a static permittivity of 11.0 to 14.9 by axis. Of three sites it is on the one that is lowest at a charge of +1, by 0.54 and 0.69 eV in PBEsol. Its other charges were started only there, and on another site its levels may differ. Of the seven sites that O has, only three were calculated.", "The band edges are HSE06's, by our DFT code, 5.3 eV apart. Aligned by the mean electrostatic potential, HSE06's valence-band top lies 0.82 eV below r²SCAN's, and its conduction-band bottom 0.33 eV above r²SCAN's, whose gap is 4.15 eV with the supercell's settings. Unless it is said below, a deep level stays put while those edges move, so its depth changes by that edge's shift.", "The defect's levels aren't settled, since at a charge of −1, −2 and −3 the whole cell rearranged. Started from the same rearrangement, the perfect supercell gains nothing that matters in PBEsol, so the rearrangement is the defect's own, and reaches too far for this cell.", "The study goes on without counting those runs of the defect, so none of the numbers below is settled. That leaves no calculated state at a charge of −1, though one there may be stable. It may lie far lower, so any formation energy below may be far too high, and any charge beyond those that were calculated is a guess. As the Fermi level rises through the gap, the defect's charge goes from +1 to −3. (+1/−3) isn't settled: at a charge of −1, a state that holds its hole may be missing. The charge of +1 may not be stable at all, since the state at a charge of −1 may lie lower.", "At a charge of +1, it has 1 Ge at 2.29 Å, 2 Lu at 2.61 Å and 2 O at 2.73 Å, where O had 1 Ge at 1.76 Å, 2 Lu at 2.18 to 2.21 Å and 2 O at 2.63 to 2.80 Å, and lies 0.4 Å off the site. At a charge of −3, it has 2 Lu at 2.53 to 2.58 Å, 1 Ge at 2.61 Å and 4 O at 2.69 to 3.03 Å, where O had 1 Ge at 1.76 Å, 2 Lu at 2.18 to 2.21 Å and 3 O at 2.63 to 2.90 Å, and lies 0.5 Å off the site, and one O atom has moved 1.3 Å away from the defect's site.", "Formation energy, not settled: 1.37 eV with the Fermi level in mid-gap (−1.28 eV at the valence-band top and 1.35 eV at the conduction-band bottom), under the conditions of growth that favour the defect most, with chemical potentials, counted from the elements at 0 K, of −1.61 eV for Cl and −2.73 eV for O, in equilibrium with elemental Ge, solid GeO₂ from the Materials Project, solid Lu₆Ge₄O₁₇ from the Materials Project and solid LuOCl (structure by analogy). Where the energy is below zero, the defect would form until it had moved the Fermi level. These energies put the crystal 5 meV per atom above its competing phases of other formulas, which is within the functional's error, so it is taken as level with them, which narrows the chemical potentials' range or fixes them.", "At a charge of 0 the defect can capture a hole from the valence-band top, which frees 4.67 eV. Its luminescence isn't settled, since its levels aren't, so these numbers are only for information. The atoms then move, by 3.2 amu^½ Å in mass-weighted distance, and give 1.56 eV to phonons, so the emission peaks at 3.10 eV. Of that relaxation, 0.34 eV is the correction for the cell's size, mostly for the ions' polarisation beyond it. The motion and its forces are only those within the cell. By the forces that set off that motion, the phonons' mean energy is 59 meV, and so the Huang–Rhys factor is 27. That makes the band 0.71 eV wide at half its height in the cold, and 0.79 eV at 300 K. The two states' parabolas cross 1.5 eV up, which is the classical barrier to capture without light. Any error in HSE06's gap passes into these energies. This capture is at the level (+1/0), 4.67 eV above the valence-band top and 0.64 eV below the conduction-band bottom. That isn't among the levels above, since the state at a charge of 0 misses being stable by 0.03 eV where it comes nearest. In that state the electron traps itself. 38% of its orbital is on one Ge, with 13% on one Cl and 29% in all on three O nearby. The Ge's 4 bonds to O, of 1.73 to 1.88 Å, lengthen by between 0.05 and 0.13 Å, and its bond to Cl, of 2.29 Å, lengthens by 0.16 Å.", "At a charge of −1, −2 and −3 at least one starting structure didn't settle, or rearranged the whole cell, and is left out.", "These further numbers aren't settled. States at a charge of −1, −2 and −3 aren't counted, since the whole cell rearranged. If they are counted, then by r²SCAN's own states, at +1, −1, −2 and −3, without the trapped one, (+1/−1) lies 1.61 eV below the conduction-band bottom, (−1/−2) lies 0.74 eV below the conduction-band bottom and the uncounted state at a charge of −3 misses being stable by 0.62 eV.", "The remaining notes are on the crystal's structure and ground state.", "The crystal's relaxation began in space group P1 with 22 atoms in the primitive cell, and ended within 0.03 Å of the higher symmetry of space group P-1.", "The crystal lies 46 meV per atom above another structure of this formula, one built by analogy with a form of Ho₂Ge₂O₇, in space group Fd-3m.", "Another structure of this formula, a measured one (COD 1563634) in space group P4_12_12, lies 28 meV per atom below the crystal."], "on_the_method": {"known_error": "Twenty donors' levels were 0.15 eV from measured ones on average, but the seven deeper than 0.1 eV were 0.4 off and the worst 1.4; formation energies were 0.5 eV off for Schottky and Frenkel pairs, nearly all in halides, and a like calculation of neutral oxygen vacancies was 0.8 eV off."}}, "run_times": {"this_property": ["Our DFT code, r²SCAN single point (22 atoms, 36 k-points): 20 s on 4 vCPUs (AMD EPYC).", "Our DFT code, r²SCAN single point (22 atoms, 180 k-points): 25 s on 16 vCPUs (AMD EPYC).", "Our DFT code, HSE06 single point with band energies (22 atoms, 3×3×3 k-mesh, bands at 1 k-point): 1.9 min on 16 vCPUs (AMD EPYC).", "Our DFT code, r²SCAN single point with band energies (22 atoms, 80 k-points, bands at 4 k-points): 16 s on 16 vCPUs (AMD EPYC).", "Our DFT code, r²SCAN DFPT Γ-point phonons, permittivity and Born charges with their ground state (22 atoms, 36 k-points, further k-points of its own for the field's response): 54 s on 16 vCPUs (AMD EPYC).", "pydefect, finite-size charge corrections, 33 runs: 1 to 4 s each on 4 vCPUs, summing to 71 s.", "Its runs, timed or not, include those on the perfect crystal, and any on an element, but not those behind its hull of competing phases."]}}